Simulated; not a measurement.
{"formula": "Mg8Co", "space_group": "I4/mmm", "property": "magnetocrystalline anisotropy and orbital moments", "method": {"name": "r²SCAN with spin–orbit coupling, in the projected form, by second variation, summed by tetrahedra", "program": "dft", "known_error": "On 20 ferromagnetic metals in our tests, given their measured structures and orders, it had the measured easy direction for 16 and the anisotropy constant within a factor of two for 10, but another order can reverse its sign. r²SCAN has no unique form for spins that can tilt. On 60 random magnets with small cells, in the DFT code but with smearing, older PAW data and coarser k-meshes, the spin–orbit part in its multicollinear form, which we trust less, differed from the projected form's by a median of 21%, and had the other sign for 6. In the projected form, second variation came within 10% of self-consistent runs for 56 of the 58 of those that had both."}, "notes": ["The anisotropy is for 0 K, and includes the dipolar energy. We haven't tested the orbital moments against measurements.", "The remaining notes are on the crystal's structure and ground state.", "r²SCAN puts the magnetic metals Cr, Fe and Co too low in energy beside many of their compounds, so one that has been made can seem unstable, most of all where that element is among its competing phases.", "r²SCAN can give a metal moments that are too large, or that the real one lacks, and can choose the wrong order."], "structure": {"cell": {"a": 10.344, "c": 3.453}, "sites": [["Mg", "8h", 0.3513, 0.3513, 0], ["Mg", "8i", 0.3318, 0, 0], ["Co", "2a", 0, 0, 0]], "relaxed_in": "r²SCAN", "starting_structure": "a calculated one from the Alexandria database"}, "values": {"anisotropy_constant_MJ_per_m3": 0.059, "anisotropy_energy_meV_per_magnetic_atom": 0.068, "easy_axis": "c", "direction_is_clear_of_the_k_point_error": true, "orbital_moments_μB": {"spins along c": {"Co": 0.084}, "spins along a": {"Co": 0.072}}}, "ground_state": {"method": "r²SCAN", "program": "dft", "energy_above_hull_meV_per_atom": 89, "magnetic_order": "antiferromagnetic"}, "notes_on_the_results": {"notes": ["In the calculated order, spins are parallel out to 6.91 Å, and opposed in all of the Co–Co pairs at 7.52 Å and in all at 8.96 Å. The real crystal's pattern can be another.", "Spin–orbit coupling is added to the collinear state by second variation. In r²SCAN the spin moments within atomic spheres are Co ±1.64 μB.", "The easy axis is c. Spins at right angles to it, along a, cost 0.068 meV per magnetic atom more, so K = 0.059 MJ/m³, to within about 0.006 from the k-points and how they are summed.", "In meV per magnetic atom, the energy along a less that along c is made of +0.045 from spin–orbit coupling in second variation with smearing, +0.014 from removing the smearing and +0.009 from the dipolar fields between the atoms (without a sample's shape). Half the change in each element's spin–orbit energy is Mg +0.001, Co +0.043. That splits what two elements cause together equally between them, and would add up to the first part if second order were exact.", "Orbital moments are means over a site's atoms, projected on orthogonalised (Löwdin) atomic orbitals, in second variation, and positive where parallel to the atom's spin.", "The dipolar part is summed over the spin density of the run without spin–orbit coupling. It leaves out each atom's field on itself, taking an atom to be all the points that lie nearest to it. With touching spheres as the atoms, it would be +0.008 meV per magnetic atom, in place of +0.009.", "In its projected form, r²SCAN sees the spin density only along the direction that is being tested, so a tilt of the spins away from that direction has no exchange field.", "The finest k-mesh has 864 points. The directions' energies are summed on it by tetrahedra, which have no smearing but converge more slowly with the k-mesh. The density, the spin and orbital moments and the elements' shares have a Gaussian smearing of 0.1 eV. The PAW data and the cutoff, of 561 eV, are the defaults of the DFT code."]}, "run_times": {"this_property": ["r²SCAN single point (18 atoms, 108 k-points, spin-polarised): 26 s on 4 vCPUs (Intel Xeon).", "NumPy and SciPy, dipolar sum over the spin density: 10 s on 4 vCPUs (Intel Xeon).", "r²SCAN single point with force-theorem magnetic anisotropy, continued from the converged state (18 atoms, 108 k-points, 864-point k-mesh for the non-self-consistent bands, spin-polarised): 4.7 min on 4 vCPUs (Intel Xeon).", "Together these used 21 vCPU-minutes."]}}